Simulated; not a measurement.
{"formula": "Tm2Ni3Si5", "space_group": "Ibam", "property": "orbital make-up of the electronic states", "method": {"name": "r²SCAN, with Löwdin's projections of the states", "program": "our DFT code", "known_error": "In our tests on 61 crystals, our DFT code and VASP agreed within 0.05 eV on a centre and 1 point on a share nine times in ten, but another choice of orbitals often changes a share by 10 to 60% of itself, and typically moves a centre by 0.1 eV, or by 0.3 for an early metal's d and 0.7 for a metal's p."}, "notes": ["Our DFT code projects the states on free atoms' orbitals, made orthogonal by Löwdin's method, and our own script averages over energy, so counts and shares are approximate.", "A shell's centre is the mean energy of the middle 80% of its filled states, over all its element's atoms, and its marks are the means around their 10% and 90% points. Its count includes its share of the bonds, so a formally empty shell has one too.", "Energies are from the Fermi level, and states are counted down to −12 eV, or −17 for Tm 5d and Si 3p. A shell may have gaps between its marks, so its centre is a mean and needn't be a level. Weight in a distant band can pull a mark far out, and the centre too.", "Densities of states are of both spins, and are converged to about 5%, except beside narrow peaks and in dips. Those at the Fermi level are averaged over about 0.1 eV, so beside a steep edge they take in its tail.", "The rest of the states lies in shells that aren't named, such as most elements' outer s, or in no orbital, as between the atoms. Most metals' empty p shells aren't projected on, so their neighbours' counts and shares take in part of that weight.", "The d shell of Tm is wide enough to take in part of the neighbours' states, so its weight in the filled states and at the Fermi level can be too high.", "The remaining notes are on the crystal's structure and ground state.", "Tm is calculated as trivalent, with its 4f electrons held in the core, so their moment and levels are left out. Its PAW file is pslibrary's, regenerated with an added f projector that was set by agreement with VASP."], "structure": {"cell": {"a": 9.514, "b": 10.929, "c": 5.58}, "sites": [["Tm", "8j", 0.236, 0.3686, 0], ["Ni", "4a", 0, 0, 0.25], ["Ni", "8j", 0.1146, 0.634, 0], ["Si", "4b", 0.5, 0, 0.25], ["Si", "8g", 0, 0.2348, 0.25], ["Si", "8j", 0.1521, 0.1074, 0]], "relaxed_in": "r²SCAN", "starting_structure": "a calculated one from the Materials Project"}, "values": {"filled_shells": {"Tm 5d": {"electrons_per_atom": 2.5, "centre_eV": -3.51, "lower_mark_eV": -8.9, "upper_mark_eV": -0.7}, "Ni 3d": {"electrons_per_atom": 8.9, "centre_eV": -2.96, "lower_mark_eV": -4.6, "upper_mark_eV": -1.6}, "Si 3p": {"electrons_per_atom": 2.9, "centre_eV": -4.46, "lower_mark_eV": -8.8, "upper_mark_eV": -1.4}}, "states_at_the_fermi_level_per_eV_per_atom": 0.25, "mean_states_per_eV_per_atom_in_ranges_from_the_fermi_level": {"−1.5 to 0 eV": 0.38, "−0.3 to 0 eV": 0.27, "0 to 0.3 eV": 0.25, "0 to 1.5 eV": 0.28}, "shares_at_the_fermi_level_percent": {"Si 3p": 34, "Ni 3d": 31, "Tm 5d": 23, "the rest": 13}, "states_at_the_fermi_level_per_eV_per_atom_of_its_element": {"Tm 5d": 0.28, "Ni 3d": 0.25, "Si 3p": 0.17}}, "ground_state": {"method": "r²SCAN", "program": "our DFT code", "energy_above_hull_meV_per_atom": 0, "magnetic_order_without_4f_moments": "none"}, "notes_on_the_results": {"notes": ["Within 1.5 eV of the Fermi level the density of states, per eV and atom and averaged over about 0.1 eV, is highest (0.54) at the lower end of that range. Within 1.5 eV of the Fermi level it is lowest (0.18) at −0.40 eV."]}, "run_times": {"this_property": ["Our DFT code, r²SCAN single point with density of states (20 atoms, 7×7×7 k-mesh, 13×13×13 k-mesh for the density of states): 1.7 min on 16 vCPUs (AMD EPYC)."]}}